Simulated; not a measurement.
{"formula": "TlBi2FeO6", "space_group": "P2_1/c", "property": "magnetic ordering temperature, exchange couplings and magnons", "method": {"name": "r²SCAN linear response, with a classical Monte Carlo", "program": "The DFT code and UppASD 6.0.2", "known_error": "On insulators it came within a fifth of the measured ordering temperature for 10 of 16 in our first test, but within a quarter for only 3 of 11 in a second, where it gave 0.5 to 5 times the measured one."}, "notes": ["The spins are turned slightly, with all the electrons free to relax, and the energy is mapped on E = −Σ J e·e over pairs of unit vectors, so a positive J favours parallel spins.", "The response is on a k-mesh of 36 points, with 412 empty bands and a smearing of 0.05 eV.", "The response leaves out the U with which the crystal was relaxed.", "The Curie–Weiss temperature is much rougher than an ordering temperature, and can have the wrong sign where couplings compete.", "A coupling's neighbours are the number of such pairs that an atom of its first site has, on average.", "With the same couplings, quantum spins S would have mean-field and Curie–Weiss temperatures (S + 1)/S times as large as these classical ones.", "For Cr, Mn, Fe and Ni, r²SCAN's couplings are about 1.1 to 1.7 times too strong (judging by Alaei et al., arXiv:2504.15764). Classical spins order too low, which partly hides that in the temperature.", "The values leave out spin–orbit coupling.", "The remaining notes are on the crystal's structure and ground state.", "In our tests on oxides, the gap in r²SCAN with a U missed measured ones by 0.5 eV on average, and was about as often too wide as too narrow.", "r²SCAN+U can choose the wrong magnetic order, or give one to a crystal that really has none."], "caution": "Some of these results are doubtful; see the notes after them.", "values": {"neel_temperature_K": null, "mean_field_temperature_K": null, "curie_weiss_temperature_K": -211, "model_keeps_the_order": null, "magnon_bandwidth_meV": null, "mean_spins_with_what_they_induce_μB": {"Fe": 4.91}, "chief_couplings": [{"pair": "Fe–Fe", "distance_Å": 5.53, "neighbours": 2, "spins": "opposed", "J_meV": -4.46}, {"pair": "Fe–Fe", "distance_Å": 5.71, "neighbours": 4, "spins": "half opposed", "J_meV": -5.26}, {"pair": "Fe–Fe", "distance_Å": 5.77, "neighbours": 4, "spins": "half opposed", "J_meV": -4.61}, {"pair": "Fe–Fe", "distance_Å": 6.02, "neighbours": 2, "spins": "opposed", "J_meV": -5.31}, {"pair": "Fe–Fe", "distance_Å": 8.06, "neighbours": 2, "spins": "parallel", "J_meV": 0.6}, {"pair": "Fe–Fe", "distance_Å": 8.17, "neighbours": 4, "spins": "parallel", "J_meV": 0.84}]}, "structure": {"cell": {"a": 5.526, "b": 6.024, "c": 9.703, "beta": 123.8}, "sites": [["Tl", "2a", 0, 0, 0], ["Bi", "4e", 0.2296, 0.0444, 0.7406], ["Fe", "2d", 0.5, 0, 0.5], ["O", "4e", 0.1382, 0.1661, 0.4556], ["O", "4e", 0.2698, 0.7082, 0.4326], ["O", "4e", 0.3931, 0.0518, 0.2655]], "relaxed_in": "r²SCAN+U (U = 2.5 eV on Fe)", "starting_structure": "a calculated one from the Alexandria database"}, "ground_state": {"method": "r²SCAN+U", "program": "dft", "energy_above_hull_meV_per_atom": 58, "magnetic_order": "antiferromagnetic"}, "notes_on_the_results": {"notes": ["In this calculation it is an insulator.", "All of one atom's couplings add up to: Fe +23.0 meV. In such a sum each counts as positive where it favours this order. The model fades them out between 7 and 14 Å, and each sum is of the faded ones, though the chief couplings are given whole. Pairs that the crystal's symmetry relates have different couplings in this order, which no Heisenberg model on a rigid lattice would give. The couplings are therefore averaged, and then add up to: Fe +23.9 meV. In the model, parallel spins lie 39 meV per spin above this order, with the structure held.", "Cooled in UppASD, the model ends in a collinear state that may be only another domain of the calculated order, 0.11 meV per spin below this order. That gain is 0.9% of the cooled state's energy. In that state the Fe–Fe pairs at 5.71 Å that are parallel in this order have a mean cosine of −1.00, and the Fe–Fe pairs at 6.02 Å that are opposed in this order have a mean cosine of +1.00. That is for the averaged couplings. With those that were calculated, a small turn lowers this order's energy.", "In a classical Monte Carlo (UppASD) the cooled state orders at 45 K, against 93 K in mean field. Since that state may not be the calculated order, neither of its temperatures is given as a value.", "In our tests this response put near neighbours' couplings up to about 4 meV too far in favour of the order that it started from. With couplings as weak as these, that can decide whether the order is stable, and raise its temperature and its magnons' energies and speeds."]}, "run_times": {"this_property": ["r²SCAN single point (40 atoms, 36 k-points, spin-polarised, light settings): 9 s on 16 vCPUs (AMD EPYC).", "r²SCAN single point with exchange couplings (40 atoms, 36 k-points, spin-polarised): 7.1 min on 16 vCPUs (AMD EPYC).", "UppASD, classical Heisenberg Monte Carlo temperature scan with the model's ground state (4 spins and 164 couplings per cell, supercells of some thousands of spins): 53 s on 16 vCPUs (AMD EPYC).", "Together these used 2.2 vCPU-hours."]}}